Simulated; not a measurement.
{"reaction": "[Bi(OEt)3]2 → 2 Bi(OEt)3", "what": "Splitting the dimer of triethoxobismuth, in the gas", "ligands": {"OEt": "ethoxo"}, "about": "Each species is calculated as one uncharged molecule in vacuum, in its lowest form found, whatever its form in a real solid, liquid or vapour. Molecules are chosen to fill series, and some have never been made.", "series": ["Splitting the dimer of M(OEt)3, in the gas", "Splitting the dimer of BiZ3, in the gas"], "method": {"program": "The DFT code, in Gaussian basis sets, with all electrons and scalar relativity (X2C).", "structures": "Shapes, conformers and spins were searched with the learned potential OrbMol-v2. The lowest few of each spin were then relaxed in PBE0-D3(BJ), which also gave the harmonic vibrations. That used x2c-TZVPPall on C and H, and the energies' basis on other atoms.", "energies": "Single points on those structures, each with a search for lower electronic states, in x2c-TZVPPall (quadruple zeta from K on) with added diffuse functions, and with no counterpoise correction. Open shells are unrestricted, and so is a singlet where that lowers it. Each species has the spin that is lowest in ωB97M-V, which is the main method. ωB97M(2) is a double hybrid.", "thermal_terms": "An ideal gas at 1 bar, of rigid rotors with PBE0-D3(BJ)'s unscaled harmonic vibrations. The entropy of modes under about 100 cm⁻¹ is damped by Grimme's formula. Only one conformer counts, so entropies and free energies of floppy molecules are rough. All the methods share these terms, and the spin–orbit shift.", "charges_and_bond_orders": "Intrinsic charges and spin populations come from the DFT code's own form of intrinsic atomic orbitals, and bond orders are Wiberg–Mayer indices in similar orbitals.", "spin_orbit_coupling": "Its shift is that of self-consistent two-component PBE0, in a triple-zeta basis with spin–orbit core potentials on heavy atoms. A light degenerate radical has its first-order lowering instead, and a free F, Cl or Br atom has its hydride's shift plus that lowering (an atom's from the DFT code's built-in PBE atom)."}, "check_against_measurements": "This reaction counts as unchecked, as the check had too few cases like it. On 20 measured enthalpies of splitting dimers (halides of Li, Na, K, Al, Ga, In, Sn and Fe, and Al2Me6), ωB97M-V is off by a mean of 5 kJ/mol (3.1%), and passes the marks that were set beforehand.", "check_of_the_search": "Of 139 random reactions that were searched again, with 2.5 times the effort and other random starts, 0 of 263 species and 2 of 32 saddles came out over 4 kJ/mol lower. The largest fall in a barrier was 41 kJ/mol (13%). The reaction enthalpies moved by a mean of 0.1 kJ/mol (0.04%). That leaves out 1 whose repeat hadn't ended.", "products_less_reactants": {"enthalpy_at_298_K_kJ_per_mol": {"ωB97M-V": 92.1, "PBE0-D3(BJ)": 85.8, "r²SCAN-D4": 85.5, "ωB97M(2)": 90.2}, "agreement": "The 4 values agree on its sign. They span 7 kJ/mol, or 7% of ωB97M-V's.", "its_parts_kJ_per_mol": {"ωB97M-V electronic energy": 101.7, "spin–orbit shift": -4.7, "PBE0-D3(BJ) zero-point energy": -3.8, "heating to 298 K": -1.2}, "PBE0-D3(BJ)_entropy_at_298_K_J_per_mol_K": 222, "ωB97M-V_Gibbs_energy_at_1_bar_kJ_per_mol": {"298 K": 26, "500 K": -21, "700 K": -67}, "D3(BJ)_dispersion's_part_of_PBE0's_value_kJ_per_mol": 36.6}, "ceilings_on_the_rate": {"method": "A rough ceiling, as no path was searched: the equilibrium constant, times the rate at which the two products would rejoin if every collision of hard spheres 5 Å across did so, and at most kT/h. A barrier to rejoining, a change of spin or the need to line up makes the real rate lower, perhaps by powers of ten. It's the forward rate alone, in the high-pressure limit, so a small molecule at a reactor's pressure can be far slower, and a surface far faster. The rates aren't checked against measurements, and an error of 10 kJ/mol changes one 8-fold at 300 °C. The methods share their entropies, whose error can be tenfold too, and isn't in the spread.", "200 °C": {"log10_of_the_rate_per_s": {"ωB97M-V": 10.8, "PBE0-D3(BJ)": 11.5, "r²SCAN-D4": 11.5, "ωB97M(2)": 11.0}, "spread_across_methods_in_powers_of_ten": 0.7, "in_ωB97M-V": {"set_by": "the products' parting", "ΔH_kJ_per_mol": 89, "log10_of_the_prefactor_of_exp(−ΔH/RT)_per_s": 20.7}}, "300 °C": {"log10_of_the_rate_per_s": {"ωB97M-V": 12.6, "PBE0-D3(BJ)": 13.1, "r²SCAN-D4": 13.1, "ωB97M(2)": 12.7}, "spread_across_methods_in_powers_of_ten": 0.5, "at the cap that kT/h sets": ["PBE0-D3(BJ)", "r²SCAN-D4"], "in_ωB97M-V": {"set_by": "the products' parting", "ΔH_kJ_per_mol": 88, "log10_of_the_prefactor_of_exp(−ΔH/RT)_per_s": 20.6}}, "400 °C": "In every method it's at the cap that kT/h sets, 10^13.1 per s, so the energies don't limit it."}, "species": [{"species": "[Bi(OEt)3]2", "name": "triethoxobismuth dimer", "formula": "C12H30Bi2O6", "spin": "singlet", "starts_relaxed": {"by the learned potential": 88, "by DFT, until clearly higher": 3}, "in_PBE0-D3(BJ)": {"bonds_to_the_centre": [{"ligand": "OEt", "count": 1, "binds": "bridging", "distances_Å": {"Bi–O": [2.102, 2.65]}, "sum_of_those_bonds'_orders": 0.76, "ligand's_intrinsic_charge_e": -0.47}, {"ligand": "OEt", "count": 3, "distances_Å": {"Bi–O": 2.073}, "bond_order": 0.69, "relaxed_force_constant_N_per_m": 233, "ligand's_intrinsic_charge_e": -0.48}, {"ligand": "OEt", "count": 1, "binds": "bridging", "distances_Å": {"Bi–O": [2.138, 2.493]}, "sum_of_those_bonds'_orders": 0.78, "ligand's_intrinsic_charge_e": -0.47}, {"ligand": "OEt", "count": 1, "distances_Å": {"Bi–O": 2.061}, "bond_order": 0.72, "relaxed_force_constant_N_per_m": 250, "ligand's_intrinsic_charge_e": -0.51}], "angles_degrees": {"O–Bi–O": [71, 74, 87, 91, 97, 161]}, "distance_between_the_centres_Å": 3.625, "bond_order_between_the_centres": 0.0, "centre's_charge_e": {"intrinsic": 1.48, "Bader": 1.86}, "dipole_moment_D": 1.67, "highest_filled_level_eV": -7.09, "orbital_gap_eV": 5.96, "zero_point_energy_kJ_per_mol": 1104.1, "entropy_at_298_K_J_per_mol_K": 828, "strongest_harmonic_infrared_bands_[cm⁻¹,km/mol]": [[1089, 315], [1098, 223], [1137, 410], [2991, 228], [3121, 175]], "atoms_Å": "Bi 0.000 0.000 0.000; C -3.513 -0.930 -2.429; C -2.327 -1.262 -1.554; O -1.435 -0.166 -1.526; H -3.183 -0.735 -3.450; H -4.218 -1.764 -2.449; H -4.033 -0.049 -2.049; H -1.821 -2.157 -1.938; H -2.671 -1.492 -0.537; C -1.130 3.753 -0.968; C -0.099 3.076 -0.092; O 0.399 1.907 -0.708; H -1.495 4.669 -0.498; H -0.697 4.019 -1.935; H -1.982 3.093 -1.141; H 0.747 3.751 0.081; H -0.534 2.849 0.888; C -3.810 0.355 1.826; C -2.714 1.127 1.123; O -1.461 0.546 1.378; H -3.622 0.318 2.900; H -4.782 0.827 1.660; H -3.859 -0.671 1.456; H -2.921 1.164 0.046; H -2.712 2.166 1.481; Bi -0.010 0.824 -3.530; C 3.215 -1.596 -2.312; C 2.596 -0.226 -2.153; O 1.183 -0.318 -2.171; H 2.893 -2.266 -1.512; H 4.305 -1.529 -2.284; H 2.922 -2.041 -3.264; H 2.911 0.226 -1.202; H 2.939 0.446 -2.945; C -1.183 -3.111 -4.965; C -0.160 -2.119 -4.462; O -0.675 -0.815 -4.586; H -0.794 -4.130 -4.902; H -1.439 -2.902 -6.005; H -2.099 -3.054 -4.374; H 0.767 -2.218 -5.043; H 0.102 -2.343 -3.420; C 3.060 1.065 -6.650; C 2.188 0.315 -5.669; O 1.637 1.215 -4.740; H 2.470 1.804 -7.195; H 3.508 0.379 -7.372; H 3.861 1.590 -6.126; H 2.791 -0.448 -5.153; H 1.397 -0.222 -6.209"}}, {"species": "Bi(OEt)3", "name": "triethoxobismuth", "formula": "C6H15BiO3", "spin": "singlet", "starts_relaxed": {"by the learned potential": 64, "by DFT, until clearly higher": 3}, "in_PBE0-D3(BJ)": {"bonds_to_the_centre": [{"ligand": "OEt", "count": 2, "distances_Å": {"Bi–O": 2.055}, "bond_order": 0.74, "relaxed_force_constant_N_per_m": 265, "ligand's_intrinsic_charge_e": -0.49}, {"ligand": "OEt", "count": 1, "distances_Å": {"Bi–O": 2.044}, "bond_order": 0.77, "relaxed_force_constant_N_per_m": 271, "ligand's_intrinsic_charge_e": -0.48}], "angles_degrees": {"O–Bi–O": [94, 96, 100]}, "centre's_charge_e": {"intrinsic": 1.47, "Bader": 1.81}, "dipole_moment_D": 1.07, "highest_filled_level_eV": -7.34, "orbital_gap_eV": 6.52, "zero_point_energy_kJ_per_mol": 550.2, "entropy_at_298_K_J_per_mol_K": 525, "strongest_harmonic_infrared_bands_[cm⁻¹,km/mol]": [[1088, 216], [1121, 111], [1137, 172], [1409, 98], [2995, 109]], "atoms_Å": "Bi 0.000 0.000 0.000; C -1.670 3.703 -1.586; C -1.703 2.378 -0.861; O -0.399 1.835 -0.834; H -1.000 4.400 -1.080; H -2.669 4.145 -1.620; H -1.315 3.569 -2.609; H -2.394 1.690 -1.364; H -2.082 2.523 0.159; C -1.569 2.221 3.231; C -0.345 1.808 2.445; O -0.532 0.510 1.922; H -2.448 2.258 2.585; H -1.766 1.507 4.033; H -1.426 3.210 3.674; H -0.153 2.538 1.648; H 0.535 1.810 3.101; C -3.096 -1.811 1.450; C -2.946 -0.747 0.387; O -1.774 -0.942 -0.380; H -3.077 -2.806 1.001; H -4.043 -1.690 1.982; H -2.285 -1.737 2.176; H -2.954 0.241 0.859; H -3.790 -0.781 -0.311"}}], "notes_on_the_results": {"remarks": ["The dimer is bridged by 2 OEt."]}, "run_times": ["search over shapes, conformers and spins, with the learned potential OrbMol-v2, 2 runs (25 to 50 atoms): 489 to 1,620 s each on 4 vCPUs (AMD EPYC).", "PBE0-D3(BJ) relaxations and vibrations, in the DFT code (50 atoms): 1,228 s on 32 vCPUs (AMD EPYC).", "single points in four functionals, with PBE0's charges and bond orders, in the DFT code (50 atoms): 521 s on 32 vCPUs (Intel Xeon).", "PBE0-D3(BJ) relaxations and vibrations, in the DFT code (25 atoms): 447 s on 16 vCPUs (AMD EPYC).", "single points in four functionals, with PBE0's charges and bond orders, in the DFT code (25 atoms): 149 s on 16 vCPUs (AMD EPYC).", "PBE0 single points without and with spin–orbit coupling, in the DFT code (50 atoms): 57 s on 16 vCPUs (AMD EPYC).", "PBE0 single points without and with spin–orbit coupling, in the DFT code (25 atoms): 26 s on 8 vCPUs (AMD EPYC)."]}